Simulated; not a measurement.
{"material": "amorphous Si₃₇Ge₂₇Te₃₆", "family": "selector and phase-change alloys", "design": {"base": "Ge", "second": "Si", "second_percent": 37, "third": "Te", "third_percent": 36, "fourth": null, "fourth_percent": 0}, "nominal_atomic_percent": {"Ge": 27.0, "Si": 37.0, "Te": 36.0}, "method": "One cell of this glass, which learned potentials quenched from the melt and DFT then relaxed. One cell's values scatter about the glass's. The melts were cooled under a load, which was chosen to bring six trial glasses near their measured densities. So fast a quench leaves more disorder than a real glass has, and the composition may really crystallise or unmix. VASP then calculated the cells in r²SCAN+rVV10 at one k-point, without spin. A cell counts as relaxed if no force is over 0.15 eV/Å. A learned potential proposes how the ions follow a strain or a field, and directions in which it slides are pinned. That can leave one cell's modulus a fifth too high. The moduli are Voigt's averages, an upper bound. Neighbours are counted within 0.4 Å of the sum of their covalent radii but not across four-membered rings, and their means are over the atoms. The mean bond length averages each kind of bond's median. The formation energy is from the elements' crystals and molecules, whose runs had their own cutoff and k-meshes, with no correction. The electrons' responses are plain r²SCAN's. The spectrum is of independent electrons on a finer mesh, with the empty bands raised by HSE06's shift. Tauc's line is fitted where α is 100,000 to 400,000 per cm. The index is at 1550 nm, from that spectrum alone. The index leaves out the defects' absorption, below the Tauc gap or under 0.25 eV in r²SCAN. A nearly gapless cell's index can be a fifth from the others'.", "check_against_measurements": {"summary": "Against measurements on chalcogenide films and glasses, this method's mean error, and its root-mean-square error in a change, were: density 3% low and 4% (32 cases, and 1 with no value); Young's modulus 14% low and 20% (32 cases); index 7% high and 11% (18 cases); dielectric constant κ 4% high and 24% (8 cases, and 2 with no value); Tauc gap 22% low and 29% (27 cases). Over amorphous materials of all sorts, they were 1% high and 2% for 50 bond lengths, and 1% high and 13% for 53 coordination numbers. Between like materials the Tauc gap did no better than predicting no change. There were too few cases to judge dielectric constant κ. No formation energy or thermal conductivity was compared.", "properties": {"density": {"bar": "met", "least_change_taken_as_resolved": "10%"}, "Young's modulus": {"bar": "missed, with an error in a change of 20%, against a bar of 13% and 44% for predicting no change", "least_change_taken_as_resolved": "22%"}, "refractive index": {"bar": "missed, with an error in a change of 11%, against a bar of 3.5% and 22% for predicting no change", "least_change_taken_as_resolved": "13%"}, "mean bond length": {"bar": "missed, with an error in a change of 2.7% among films, against a bar of 2% and 22% for predicting no change", "least_change_taken_as_resolved": "4%"}, "mean coordination number": {"bar": "missed, with an error in a change of 13% (15% among films), against a bar of 10% and 69% for predicting no change", "least_change_taken_as_resolved": "17%"}}, "failed": {"Tauc gap, between like materials": "an error in a change of 29%, against a bar of 9% and 24% for predicting no change"}}, "atoms_in_the_cell": {"Ge": 27, "Si": 37, "Te": 36}, "density_g_per_cm3": 4.471, "youngs_modulus_gpa": 43.76, "mean_coordination": 3.28, "mean_bond_length_angstrom": 2.5, "formation_energy_ev_per_atom": 0.098, "refractive_index": 4.181, "tauc_gap_ev": 0.805, "bulk_modulus_gpa": 31.984, "shear_modulus_gpa": 17.202, "hse06_gap_between_levels_at_gamma_ev": 0.351, "failures": ["It gave no response to a field. Its gap in r²SCAN is under 0.25 eV, which is too narrow for a finite field."], "structure_from_the_learned_potential": {"cubic_cell_side_angstrom": 14.118, "positions_angstrom": {"Ge": [[0.75, 12.003, 2.745], [10.72, 8.647, 7.067], [11.892, 0.511, 8.486], [0.11, 6.104, 6.577], [5.585, 1.981, 7.819], [6.037, 12.332, 2.669], [8.798, 0.646, 5.594], [3.21, 7.853, 9.049], [5.602, 9.923, 3.037], [8.466, 12.148, 2.889], [12.788, 7.796, 0.028], [9.622, 7.731, 11.566], [0.392, 5.97, 0.936], [9.623, 9.138, 3.521], [11.112, 2.323, 12.221], [1.295, 13.525, 0.814], [6.582, 8.759, 6.577], [12.135, 4.577, 12.211], [1.967, 1.144, 6.492], [9.176, 1.975, 13.883], [2.527, 4.955, 4.012], [6.941, 3.302, 9.628], [9.228, 3.273, 8.585], [9.344, 10.248, 1.222], [12.491, 5.496, 10.0], [10.435, 5.389, 8.717], [8.523, 8.735, 8.063]], "Si": [[4.905, 13.585, 4.428], [3.741, 11.723, 5.443], [6.411, 0.331, 6.085], [8.646, 12.672, 8.662], [0.896, 7.845, 8.174], [3.429, 9.848, 4.01], [8.755, 6.851, 9.501], [2.137, 11.634, 7.214], [9.852, 5.799, 1.002], [7.631, 6.48, 1.167], [7.566, 8.714, 0.449], [0.511, 9.946, 7.124], [8.664, 10.545, 9.618], [5.886, 6.634, 11.805], [10.501, 1.761, 9.95], [10.98, 6.47, 13.162], [5.416, 10.873, 6.941], [3.901, 1.158, 3.092], [11.705, 9.951, 0.411], [11.289, 9.969, 5.137], [7.282, 8.587, 4.216], [6.473, 12.834, 7.764], [10.229, 13.479, 7.116], [4.698, 3.967, 0.763], [10.502, 9.83, 10.839], [7.45, 8.36, 12.293], [11.888, 9.237, 9.086], [11.35, 11.21, 12.557], [13.051, 12.761, 11.87], [3.506, 0.418, 0.9], [13.013, 0.906, 12.555], [6.686, 5.748, 9.739], [11.77, 11.979, 6.224], [6.33, 5.239, 13.701], [13.294, 12.934, 9.488], [13.448, 7.708, 9.9], [12.857, 11.091, 8.131]], "Te": [[9.307, 3.153, 5.972], [3.173, 5.957, 1.489], [10.355, 3.468, 1.692], [3.748, 10.47, 8.95], [0.663, 1.818, 11.058], [8.115, 11.348, 5.425], [14.049, 5.396, 3.436], [9.308, 12.362, 13.554], [4.954, 14.019, 9.386], [3.33, 3.253, 7.471], [6.617, 10.418, 11.089], [5.222, 6.599, 7.751], [8.75, 0.077, 10.698], [1.582, 13.543, 8.969], [11.09, 7.063, 2.818], [1.715, 2.192, 3.712], [3.064, 7.824, 5.378], [3.553, 2.344, 13.363], [8.111, 3.992, 12.386], [13.53, 1.181, 0.875], [12.321, 11.638, 2.136], [13.652, 13.375, 5.15], [0.511, 4.398, 12.953], [13.333, 1.819, 6.674], [13.717, 9.119, 4.88], [3.463, 7.317, 11.628], [0.148, 4.267, 8.61], [11.351, 6.182, 6.404], [9.724, 0.27, 3.194], [1.995, 9.848, 1.928], [6.783, 6.185, 3.527], [5.13, 9.191, 0.621], [0.065, 8.761, 12.056], [1.209, 12.068, 12.766], [5.791, 2.826, 2.772], [5.406, 13.06, 0.241]]}}, "structure_relaxed_by_dft": {"cubic_cell_side_angstrom": 14.129, "positions_angstrom": {"Ge": [[0.474, 12.205, 2.632], [10.737, 8.591, 7.039], [12.011, 0.502, 8.519], [0.152, 6.111, 6.387], [5.664, 1.867, 7.991], [5.952, 12.402, 2.689], [8.838, 0.616, 5.625], [3.23, 7.804, 9.023], [5.574, 9.967, 3.077], [8.369, 12.181, 2.854], [12.877, 7.839, 0.009], [9.673, 7.725, 11.572], [0.39, 5.926, 0.874], [9.625, 9.128, 3.498], [11.034, 2.352, 12.198], [1.199, 13.838, 0.878], [6.59, 8.781, 6.584], [12.155, 4.559, 12.194], [2.001, 1.162, 6.393], [9.11, 1.888, 13.84], [2.119, 4.982, 4.194], [7.034, 3.437, 9.557], [9.313, 3.262, 8.537], [9.324, 10.203, 1.211], [12.499, 5.456, 9.973], [10.475, 5.385, 8.653], [8.55, 8.74, 8.025]], "Si": [[4.921, 13.664, 4.539], [3.792, 11.813, 5.581], [6.502, 0.234, 6.195], [8.794, 12.644, 8.614], [0.954, 7.759, 8.095], [3.455, 9.974, 4.148], [8.828, 6.868, 9.498], [2.123, 11.561, 7.242], [9.861, 5.82, 0.928], [7.65, 6.497, 1.124], [7.546, 8.721, 0.432], [0.527, 9.848, 7.079], [8.786, 10.53, 9.588], [5.902, 6.694, 11.823], [10.533, 1.744, 9.908], [11.067, 6.49, 13.16], [5.442, 10.88, 7.029], [3.953, 1.238, 3.189], [11.652, 9.903, 0.388], [11.318, 9.886, 5.111], [7.284, 8.667, 4.227], [6.542, 12.77, 7.883], [10.381, 13.497, 7.059], [4.623, 4.099, 0.844], [10.589, 9.797, 10.836], [7.499, 8.392, 12.291], [11.934, 9.156, 9.059], [11.358, 11.198, 12.564], [13.032, 12.763, 11.91], [3.493, 0.509, 1.01], [12.927, 0.911, 12.525], [6.719, 5.843, 9.746], [11.871, 11.895, 6.165], [6.272, 5.285, 13.715], [13.35, 12.86, 9.515], [13.535, 7.647, 9.855], [12.908, 11.019, 8.116]], "Te": [[9.151, 3.174, 5.94], [3.067, 6.018, 1.718], [10.239, 3.474, 1.652], [3.749, 10.415, 8.993], [0.644, 1.762, 11.093], [8.046, 11.448, 5.414], [13.722, 5.024, 3.187], [9.33, 12.334, 13.606], [5.119, 13.971, 9.625], [3.484, 3.177, 7.41], [6.732, 10.488, 11.079], [5.267, 6.582, 7.711], [8.858, 0.017, 10.66], [1.626, 13.455, 8.976], [11.082, 7.056, 2.803], [1.709, 2.232, 3.701], [3.012, 7.836, 5.356], [3.575, 2.414, 13.452], [7.936, 3.898, 12.36], [13.32, 1.315, 0.85], [12.141, 11.652, 2.169], [14.006, 13.058, 5.162], [0.554, 4.391, 12.856], [13.42, 2.178, 6.9], [13.721, 9.0, 4.815], [3.468, 7.302, 11.602], [0.267, 4.26, 8.561], [11.364, 6.128, 6.325], [9.642, 0.296, 3.18], [2.044, 10.18, 2.078], [6.873, 6.226, 3.53], [5.12, 9.222, 0.637], [0.067, 8.811, 11.989], [1.152, 12.161, 12.997], [5.791, 2.941, 2.804], [5.215, 13.011, 0.24]]}}, "run_times": ["melt and quench on a learned NEP in LAMMPS, and an anneal on PET-MAD-S 1.6, 6 runs (100 atoms): 1,222 to 1,264 s each on 4 vCPUs (AMD EPYC).", "r²SCAN+rVV10 relaxation in VASP, 6 runs (100 atoms): 279 to 862 s each on 16 vCPUs (AMD EPYC, Intel Xeon).", "r²SCAN response to a field in VASP, 2 runs (100 atoms): 2,330 to 2,380 s each on 16 vCPUs (AMD EPYC).", "r²SCAN+rVV10 force constants in VASP, 2 runs (100 atoms): 761 to 846 s each on 16 vCPUs (AMD EPYC).", "r²SCAN+rVV10 elastic constants in VASP, 6 runs (100 atoms): 599 to 2,266 s each on 16 vCPUs (AMD EPYC, Intel Xeon).", "HSE06 levels in VASP, 4 runs (100 atoms): 117 to 191 s each on 16 vCPUs (AMD EPYC, Intel Xeon).", "r²SCAN optical spectrum in VASP, 4 runs (100 atoms): 490 to 643 s each on 16 vCPUs (AMD EPYC).", "r²SCAN response to a field in VASP, with no result, 2 runs: 48 to 95 s each on 16 vCPUs (AMD EPYC, Intel Xeon)."]}